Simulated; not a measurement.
{"film": "amorphous In–Zn oxide (In:Zn = 5:1)", "defect": "one H in an oxygen vacancy", "series": "Single H atoms in oxygen vacancies in amorphous In–Zn oxide (In:Zn = 5:1), from site to site", "method": "Plane-wave PAW DFT in our DFT code, at the one k-point (¼, ¼, ¼) and at the film's own fixed lattice. r²SCAN found the structures, with the middle of a smooth cutoff at 330 eV in the searches and then at 540 eV. HSE06, DD-PBE0 and HISS are single points at those structures, at 510 eV. DD-PBE0 has 1/ε∞ = 0.244 of exact exchange, by the film's calculated ε∞, and HISS is a double range-separated hybrid. An even number of electrons was relaxed without spin, and then tested for a lower magnetic state in r²SCAN, but in the hybrids only at saddles with a narrow gap. \"HSE06, relaxed\" is no single point, but has each structure converged again in HSE06. At each charge DFT relaxed starting structures about the site, and for a full shell that stayed there a learned potential proposed more. The lowest form at the site was taken, which needn't be the lowest in the cell. Where hops were searched, it then settled, step by step, into any lower minimum that it reaches with its electrons kept, either over less than 0.2 eV or, if that minimum is no hop away, by a way no higher than its lowest hop. Values are for the settled form unless they say otherwise. Only forms with the H on metal were searched, and a hydroxyl beside trapped electrons may lie lower. Further electrons count as the defect's if a metal within 4.2 Å of the H has a good share of them, so their trap may be a new bond beside it. Some starts at −1 moved metals or an O by 1 to 3 Å to make room for one, and how fast such a form arises is unknown. The learned potential followed up only the first round of those starts, and only where that gave a new or lower form. A formation energy has the Fermi level at the conduction edge, counts O from ½O₂ and H from ½H₂ at rest, and has Kumagai and Oba's correction for a charge's images. A level (q/q′) is the Fermi level at which those charges tie. Levels are counted from the same method's conduction edge in the perfect cell, with its atoms at rest, so a negative one is in the gap and a positive one in the band. That edge is at Γ, from a 2×2×2 mesh. Electrons that spread over more than a quarter of the atoms are the band's, and give no value. Atoms' shares and charges, lengths and harmonic wavenumbers are r²SCAN's. A free energy adds the ideal gas and three modes for each atom that comes or goes, and no other change in the film's vibrations or edges. To see whether the glass itself had relaxed, each full shell's form was undone, with any missing O put back in the best of up to 25 holes. A form one hop away wasn't, and may include such a gain. It's the end of one of the lowest few hops, and others may end lower. In, Ga and Zn count as bonded to O within 2.65, 2.35 and 2.5 Å, and to H within 2.45, 2.2 and 2.25. A bond to O is broken or made if it passes that by 0.15 Å on both sides. Coordinates are in Å from the O, the vacant site, the H or the middle of two H.", "film's_making": "The film is modelled by 7 cubic, periodic and stoichiometric cells of 174 atoms, with no surface and no hydrogen of their own. A learned potential cooled each from a melt, at 30 K/ps from 1,900 to 700 K, at no pressure. Most compositions were cooled more slowly, but those like this one then tend to crystallise. 1 more of this film's cells was dropped for beginning to crystallise. r²SCAN relaxed the cells to zero pressure, though a cube keeps a shear stress of about 1 GPa, and aged them: it put a vacancy (neutral, and +2) or a proton at each O, or a hydride beside each metal atom, relaxed, undid that and relaxed again, and kept any form that was over 0.04 eV lower with no O–O or metal–metal bond. A wider search can still find lower ones. A sputtered or ALD film isn't made so, and its structure may differ.", "known_errors": "At 34 sites r²SCAN's search was repeated with twice the effort and another seed. Of their 60 forms, 49 kept their energy within 0.05 eV. Seven came out lower, by up to 0.4 eV (about 30% of r²SCAN's gap), and four higher, by up to 0.75. Forms in five compositions were relaxed again in cells eight times as large, in r²SCAN at the lower cutoff and with no new search. Some bare vacancies then gave their electrons to the band, and fell by 0.4 to 1.5 eV (30% of r²SCAN's gap or more), so the small cell can hold forms that a film wouldn't. They were all three neutral ones whose filled level lay within 0.3 eV of the conduction edge, three of 13 from there to 0.7, and seven of nine at +1 within 0.6, but none of 13 deeper forms. With electrons kept at the defect, 39 levels moved by 0.05 eV (root mean square; 4% of that gap), and 81 formation energies by 0.06, but 20 others, in which more than five atoms move over 0.5 Å, by 0.18 (15%). At the same structures, 16 r²SCAN levels differed in VASP by 0.04 eV, and 40 formation energies by 0.07 (root mean squares; 3 and 5% of the gap). From each method's conduction edge, 29 levels lay on average 0.57 eV higher in r²SCAN than in the RPA with G₀W₀'s edge, and 0.40 higher in HSE06 (19 and 14% of G₀W₀'s gap). DD-PBE0's and HISS's differed from the RPA's by 2 and 5% of it (root mean squares), though their gaps are 17% wider. Those tests were made before starts that rearrange the film were added at −1. With about twice the starts, that form's energy then stayed within 0.05 eV at 11 of 16 sites, fell at two, by up to 0.7 eV (about half of r²SCAN's gap), and rose at three, by up to 0.5. In cells eight times as large, 20 forms with two electrons trapped beside one H were relaxed again too. Five of the nine whose filled level lay over r²SCAN's conduction edge or within 0.3 eV of it gave them to the band, but none of 11 deeper ones. With their electrons kept, their levels moved by 0.05 eV (root mean square; 3% of r²SCAN's gap). ", "lab_check": "We found no measured thermodynamic level or formation energy of this defect in an amorphous film, so those and their trends with composition are unchecked. In crystalline ZnO, r²SCAN makes H on an O site a shallow donor, as is observed. Five of hydrogen's harmonic wavenumbers in crystalline ZnO and In₂O₃ were 5.3% from measured ones in r²SCAN (root mean square, with the stretches' anharmonicity taken out), which just misses our bar of 5%. This defect's two were 8% low and 5% high. HSE06's gap of amorphous InGaZnO₄ is 21% under measured ones, and DD-PBE0's and HISS's are 8 to 9% over.", "cell": {"atoms": "In60 Zn12 O102", "side_Å": 13.24, "film's_density_g/cm³": 6.63}, "site": "cell 5, site 156 (In3), an O that was chosen at random, apart from its cell's others", "that_O_in_the_perfect_film": {"its_metals_(and_how_many_O_each_has)": "In at 2.03 Å (5 O), In at 2.11 Å (5 O), In at 2.17 Å (6 O)", "Bader_charge_e": -1.26, "electron's_potential_energy_over_the_mean_at_O_eV": 0.19, "atoms_within_3.5_Å_xyz": "O 0.00 0.00 0.00; In -0.17 1.08 -1.71; In -0.17 0.94 1.88; In -0.51 -2.05 0.52; O 0.23 -1.21 2.33; O -2.36 0.37 -1.77; Zn 2.08 -1.12 1.98; O -0.79 -2.55 -1.55; O 2.08 1.88 -1.47; O 3.00 0.42 1.11; O 0.71 2.89 1.30; O -2.14 0.75 2.37; O -2.68 -2.21 0.33"}, "cell's_gap_eV": {"r²SCAN": 0.74, "HSE06": 1.79, "DD-PBE0": 2.41, "HISS": 2.68, "HSE06, relaxed": 1.85}, "calculated_static_permittivity_in_the_correction": 15.4, "charges": [{"charge": "+1", "starting_structures": "28", "hydrogen_is": "H on metal", "hydrogen": [{"nearest_O_Å": 2.591, "its_metals": "In at 1.78 Å (4 O), In at 2.20 Å (4 O)", "Bader_charge_e": -0.42}], "from_the_chosen_site_Å": 0.4, "film's_change": {"furthest_move": "O by 0.33 Å"}, "atoms_within_3.5_Å_xyz": "H 0.00 0.00 0.00; In -0.16 0.73 -1.62; In -0.22 0.65 2.09; O 0.20 -1.47 2.13; In -0.54 -2.70 0.66; O -2.33 -0.03 -1.64; O 2.09 1.50 -1.38; O 0.71 2.47 1.41; O 2.99 0.03 1.16; O -2.18 0.33 2.40; O -0.71 -2.86 -1.42; Zn 2.09 -1.50 2.05; O -0.23 2.72 -2.07; O -2.33 2.58 0.40", "H's_wavenumbers_cm⁻¹": [1560, 630, 542], "formation_energy_eV": {"r²SCAN": 2.41, "HSE06": 2.3, "DD-PBE0": 2.59, "HISS": 2.83, "HSE06, relaxed": 2.32}, "of_which_the_images'_correction_in_r²SCAN_eV": 0.09, "a_lower_form_one_hop_away": {"hop": "from H on metal to a hydroxyl", "barrier_in_r²SCAN_eV": 0.97, "formation_energy_eV": {"r²SCAN": 1.92, "HSE06": 1.76, "DD-PBE0": 2.05, "HISS": 2.47, "HSE06, relaxed": 1.8}}, "to_add_for_a_free_energy_eV": {"for its H, against 0.05 bar of H₂": {"100 °C": 0.28, "250 °C": 0.4}, "note": "Those two gases can't be in equilibrium together. In H₂, water sets a far lower potential for O, which wasn't calculated."}}, {"charge": "0", "starting_structures": "2, of which 2 gave electrons to the conduction band", "no_form": "r²SCAN found none here, and the hybrids weren't tried."}, {"charge": "−1", "starting_structures": "54, of which 52 gave electrons to the conduction band", "hydrogen_is": "H on metal", "hydrogen": [{"nearest_O_Å": 2.612, "its_metals": "In at 1.82 Å (5 O)", "Bader_charge_e": -0.47}], "trapped_electrons": {"of_the_highest_filled_level": "In with 4 O has 17% (and gains 0.57 e), In with 4 O has 15% (and gains 0.48 e)", "closest_of_those_metals": "In–In at 2.93 Å, against 3.59 in the perfect film"}, "from_the_chosen_site_Å": 1.51, "film's_change": {"furthest_move": "In by 0.44 Å", "bonds_broken": "1 In–O"}, "atoms_within_3.5_Å_xyz": "H 0.00 0.00 0.00; In -1.19 -1.05 0.89; O -1.71 -1.60 -1.15; In -1.07 2.26 -0.79; Zn 1.21 0.08 2.42; O -0.67 0.04 2.68; O 2.46 -1.00 1.30; O 0.09 -2.75 1.22; O 2.16 1.61 1.56; O -1.00 1.28 -2.70; In -0.12 -2.14 -2.34; In -1.04 2.18 2.14; O 1.27 -0.83 -3.11; O 1.33 3.09 -0.95", "H's_wavenumbers_cm⁻¹": [1430, 709, 429], "trapped_electrons'_Kohn–Sham_level_eV": {"r²SCAN": 0.25, "HSE06": -0.21, "DD-PBE0": -0.81, "HISS": -0.66, "HSE06, relaxed": -0.4}, "formation_energy_eV": {"r²SCAN": 5.04, "HSE06": 4.68, "DD-PBE0": 4.41, "HISS": 4.71, "HSE06, relaxed": 4.62}, "of_which_the_images'_correction_in_r²SCAN_eV": 0.08, "to_add_for_a_free_energy_eV": {"for its H, against 0.05 bar of H₂": {"100 °C": 0.27}, "note": "Those two gases can't be in equilibrium together. In H₂, water sets a far lower potential for O, which wasn't calculated."}}], "level_(+1/−1)_from_the_conduction_edge_eV": {"r²SCAN": 1.31, "HSE06": 1.19, "DD-PBE0": 0.91, "HISS": 0.94, "HSE06, relaxed": 1.15}, "that_level_with_the_lower_forms_one_hop_away_eV": {"r²SCAN": 1.56, "HSE06": 1.46, "DD-PBE0": 1.18, "HISS": 1.12, "HSE06, relaxed": 1.41}, "stable_charge_at_the_conduction_edge,_before_any_hop": {"r²SCAN": "+1", "HSE06": "+1", "DD-PBE0": "+1", "HISS": "+1", "HSE06, relaxed": "+1"}, "those_methods_agree_on_it": true, "formation_energy_of_this_site's_vacancy_with_no_H,_before_any_settling_elsewhere,_by_charge_eV": {"+2": {"r²SCAN": 2.26, "HSE06": 2.27, "DD-PBE0": 2.85, "HISS": 3.29, "HSE06, relaxed": 2.34}, "0": {"r²SCAN": 3.16, "HSE06": 2.87, "DD-PBE0": 2.88, "HISS": 3.23, "HSE06, relaxed": 2.85}}, "energy_of_filling_it_from_H₂,_for_each_H,_with_electrons_at_the_conduction_edge_eV": {"from charge 0 to +1": {"r²SCAN": -0.74, "HSE06": -0.56, "DD-PBE0": -0.29, "HISS": -0.4, "HSE06, relaxed": -0.53}, "from charge +2 to +1": {"r²SCAN": 0.16, "HSE06": 0.03, "DD-PBE0": -0.26, "HISS": -0.46, "HSE06, relaxed": -0.02}}, "notes": ["At charge −1, in r²SCAN and HSE06, the highest filled level lies over the conduction edge or within 0.3 eV of it, so in a larger cell the band may take its electrons."], "note_on_the_runs": "A run of rough relaxations has up to four, with the time of all and the steps of the longest.", "run_times": ["rough r²SCAN relaxations of a search, in our DFT code, 14 runs (174 atoms): 62 to 522 s each on 8 vCPUs (AMD EPYC).", "relaxations with a learned potential, and not DFT (174 atoms): 8 s on one shared H100.", "rough r²SCAN relaxations of a search, in our DFT code, 14 runs (174 atoms): 112 to 2,159 s each on 4 vCPUs (AMD EPYC, Intel Xeon).", "r²SCAN relaxation and single point, in our DFT code, 3 runs (174 atoms): 247 to 284 s each on 8 vCPUs (AMD EPYC).", "single points in HSE06, DD-PBE0, HISS, with the search for lower states, in our DFT code, 2 runs (174 atoms): 39 to 54 s each on one H200.", "HSE06 relaxation and single point, in our DFT code, 2 runs (174 atoms): 20 to 21 s each on one H200.", "r²SCAN force constants by finite differences, in our DFT code, 3 runs (174 atoms): 170 to 304 s each on 8 vCPUs (AMD EPYC, Intel Xeon).", "single points in HSE06, DD-PBE0, HISS, with the search for lower states, in our DFT code (174 atoms): 53 s on one H100.", "HSE06 relaxation and single point, in our DFT code (174 atoms): 35 s on one H100.", "the molecule O₂ in each method, in our DFT code (2 atoms): 76 s on one H200.", "the molecule H₂ in each method, in our DFT code (2 atoms): 63 s on one H200.", "single points in r²SCAN, HSE06, DD-PBE0, HISS, with the search for lower states, in our DFT code (174 atoms): 153 s on one H200.", "single points in HSE06, with the search for lower states, in our DFT code (174 atoms): 43 s on one H200."]}